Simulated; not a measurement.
{"formula": "LaTi2Ir2", "space_group": "I4/mmm", "property": "Mössbauer parameters", "of": {"nucleus": "193Ir"}, "method": {"name": "r²SCAN", "program": "dft", "known_error": "These runs use's own PAW data, which differ from the ground state's."}, "notes": ["Spin–orbit coupling is left out, which can move the gradients at and beside Ir. In our tests it moved some heavy elements' by next to nothing, and Bi's in Bi₂Se₃ by over half."], "values": {"sites": {"Ir": {"isomer_shift_mm_per_s": 2.85, "quadrupole_splitting_mm_per_s": -3.88, "Vzz_1e21_V_per_m2": -25.2, "asymmetry": 0, "Vzz_axis": "along c (towards a neighbouring Ir)"}}}, "structure": {"cell": {"a": 4.302, "c": 10.825}, "sites": [["La", "2a", 0, 0, 0], ["Ti", "4d", 0, 0.5, 0.25], ["Ir", "4e", 0, 0, 0.376]], "relaxed_in": "r²SCAN", "starting_structure": "a calculated one from the Open Quantum Materials Database"}, "ground_state": {"method": "r²SCAN", "program": "dft", "energy_above_hull_meV_per_atom": 0, "magnetic_order": "none"}, "notes_on_the_results": {"notes": ["The parameters are for atoms at rest. Velocities are for the γ ray of 73 keV. The splitting has the sign of eQVzz, for the ground level's tabulated quadrupole moment Q of +751 mb (Stone, IAEA, INDC(NDS)-0833, 2021).", "By Löwdin's projections in the DFT code, Ir's d orbitals hold 8.03 electrons, and dxy + dx²−y² − (dxz + dyz)/2 − dz² is +0.02, with z along the axis of Vzz. These counts move charge from anions to cations, so they compare only between sites with like neighbours, and to about 0.03 electron. A positive imbalance makes Vzz more positive, but uneven p orbitals, which aren't counted, often outweigh it.", "The isomer shift is against Ir metal, from the density at the nucleus by a straight line that is fitted to the measured shifts of 7 sites. So few sites make the known error itself unsure, and five of them are complex ions, which we calculated in salts of our own choice."]}, "run_times": {"this_property": ["r²SCAN single point with electric field gradients (5 atoms, 4,000 k-points): 41 s on 4 vCPUs (Intel Xeon).", "r²SCAN single point with electric field gradients on a coarser k-mesh as a check (5 atoms, 1,944 k-points): 16 s on 4 vCPUs (Intel Xeon).", "r²SCAN single point (5 atoms, 864 k-points): 13 s on 4 vCPUs (AMD EPYC).", "Together these used 4.7 vCPU-minutes."]}}